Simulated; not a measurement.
{"formula": "Ti3TaN", "space_group": "Pm-3m", "property": "surface energy and work function", "of": {"face": "(1 1 0)", "terminations": ["2 Ti, with TiTaN at 1.47 Å beneath it as cut", "TiTaN, with 2 Ti at 1.47 Å beneath it as cut"]}, "method": {"name": "r²SCAN on a slab", "program": "dft", "known_error": "In our r²SCAN tests, work functions were 0.2 eV too low on average and up to 0.7 (37 faces of 16 crystals), and five elements' mean surface energies within 21% of measurement; compounds' are untested."}, "notes": ["The surface stress is rough: in our test on one face of a metal, it went from 0.8 to 1.9 N/m with the mesh and the thickness.", "The cut breaks 24.5 Ti–Ta (2.94 Å), 24.5 Ti–Ti (2.94 Å) and 8.2 Ti–N (2.08 Å) bonds per nm², for the two new faces together.", "The slab's two sides differ, so its energy and stress are their means, and any pair of numbers is in the order of the terminations.", "The slab is bare and stoichiometric. A learned potential (PET-OMat) chose its cut and starting positions, from which r²SCAN relaxed it, with its middle held. A reconstruction may have been missed, and no other thickness was tried.", "The values leave out spin–orbit coupling."], "values": {"mean_surface_energy_J_per_m2": 2.86, "work_function_eV": [3.31, 3.08], "mean_tensile_surface_stress_averaged_over_directions_N_per_m": 1.5, "outer_atoms_move_out_from_slab_middle_A": [{"Ti": -0.14}, {"Ti": -0.04, "N": -0.14, "Ta": -0.18}]}, "structure": {"cell": {"a": 4.164}, "sites": [["Ti", "3c", 0, 0.5, 0.5], ["Ta", "1a", 0, 0, 0], ["N", "1b", 0.5, 0.5, 0.5]], "relaxed_in": "r²SCAN", "starting_structure": "a calculated one from the Open Quantum Materials Database", "slab": {"atoms": 25, "thickness_A": 14.7, "surface_cell": {"a": 4.16, "b": 5.89, "gamma": 90.0}}}, "ground_state": {"method": "r²SCAN", "program": "dft", "energy_above_hull_meV_per_atom": 77, "magnetic_order": "none"}, "notes_on_the_results": {"notes": ["Another cut of this face gives 2.89 J/m²."]}, "run_times": {"this_property": ["The learned potential PET-OMat, first guess at the structure, which DFT may not use (5 atoms): 12 s on 4 vCPUs (AMD EPYC).", "The learned potential PET-OMat, screening and relaxations of candidate slabs, 3 runs (at most 112 atoms): from 23 s (1 face) to 1.7 min (7 faces) on 16 vCPUs (Intel Xeon), summing to 2.6 min.", "r²SCAN relaxation in a fixed cell (20 atoms, 81 k-points, cell with vacuum, 5 steps): 1.7 min on 4 vCPUs (Intel Xeon Platinum 8259CL).", "r²SCAN relaxation in a fixed cell, 4 runs (cell with vacuum): from 34 s (30 atoms, 49 k-points, 6 steps) to 1.9 min (60 atoms, 28 k-points, 9 steps) on 16 vCPUs, summing to 4.7 min.", "r²SCAN single point, 4 runs: from 25 s (5 atoms, 2,704 k-points) to 63 s (20 atoms, 169 k-points, cell with vacuum) on 4 vCPUs, summing to 2.7 min.", "r²SCAN single point, 5 runs: from 24 s (30 atoms, 100 k-points, cell with vacuum) to 83 s (60 atoms, 60 k-points, cell with vacuum) on 16 vCPUs (AMD EPYC), summing to 4.1 min.", "Together these used 3.3 vCPU-hours.", "These runs were for 5 cuts of its faces together."]}}